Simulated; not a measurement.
{"formula": "Fe4As5O13", "space_group": "P-1", "property": "effective masses", "method": {"name": "r²SCAN+U without spin–orbit coupling or phonons, as the bare bands' conductivity masses, averaged over each edge's carriers at 300 K", "program": "The DFT code and BoltzTraP2 26.3.1"}, "notes": ["A carrier's mass is the harmonic mean over directions.", "The distance to the next band is the least at one k-point, among the states within 0.1 eV of the edge.", "A density-of-states mass is that of one band with both spins which would hold as many carriers.", "The moments are held in their order, which a real crystal may have lost at 300 K. Another order, even of nearly the same energy, can halve or double a heavy mass.", "Values are capped at 50 mₑ. A heavier mass is only rough, and the interpolation's noise can make it far too light.", "These masses can depend strongly on the U, and with the same U two codes differed by a quarter in one of our tests. Real carriers in such a crystal may hop as small polarons, which are left out.", "Coordinates of k are in the reciprocal axes of the conventional cell.", "The remaining notes are on the crystal's structure and ground state.", "In our tests on oxides, the gap in r²SCAN with a U missed measured ones by 0.5 eV on average, and was about as often too wide as too narrow.", "r²SCAN+U can choose the wrong magnetic order, or give one to a crystal that really has none."], "caution": "Some of these results are doubtful; see the notes after them.", "values": {"electron_mass_mₑ": "over 50", "electron_masses_by_direction_mₑ": {"at 3° from [110]": 31, "at 6° from [101]": "over 50", "at 4° from [011]": "over 50"}, "electron_density_of_states_mass_mₑ": 10, "effective_density_of_conduction_states_at_300_K_per_cm3": 8.1e+20, "conduction_bottom_at": "zone-boundary point k = (0.5, 0, −0.5)", "distance_to_the_next_conduction_band_of_its_spin_eV": 0.08, "distance_to_the_conduction_bottom_of_the_other_spin_eV": 0.2, "hole_mass_mₑ": "over 50", "hole_masses_by_direction_mₑ": {"at 21° from [1−10]": "over 50", "at 6° from c": "over 50", "at 16° from the normal to the ac plane": "over 50"}, "hole_density_of_states_mass_mₑ": 12, "effective_density_of_valence_states_at_300_K_per_cm3": 1e+21, "valence_top_at": "Γ", "distance_to_the_next_valence_band_of_its_spin_eV": 0.02, "distance_to_the_valence_top_of_the_other_spin_eV": 0.58}, "structure": {"cell": {"a": 9.02, "b": 9.176, "c": 9.186, "alpha": 94.14, "beta": 115.94, "gamma": 112.76}, "sites": [["Fe", "1a", 0, 0, 0], ["Fe", "1b", 0, 0, 0.5], ["Fe", "2i", 0.2669, 0.2016, 0.3827], ["Fe", "2i", 0.3494, 0.3835, 0.8035], ["Fe", "2i", 0.4688, 0.218, 0.106], ["As", "2i", 0.1007, 0.7962, 0.3008], ["As", "2i", 0.1609, 0.8379, 0.8317], ["As", "2i", 0.2138, 0.4303, 0.0968], ["As", "2i", 0.2962, 0.5506, 0.5399], ["As", "2i", 0.4681, 0.0964, 0.7383], ["O", "2i", 0.0052, 0.1493, 0.3546], ["O", "2i", 0.0186, 0.3665, 0.8914], ["O", "2i", 0.0936, 0.2059, 0.6855], ["O", "2i", 0.1399, 0.9697, 0.2219], ["O", "2i", 0.1435, 0.2388, 0.1479], ["O", "2i", 0.2186, 0.0207, 0.9709], ["O", "2i", 0.2632, 0.0658, 0.5514], ["O", "2i", 0.2923, 0.5656, 0.7341], ["O", "2i", 0.3658, 0.9177, 0.8006], ["O", "2i", 0.3724, 0.4105, 0.0378], ["O", "2i", 0.376, 0.3964, 0.5818], ["O", "2i", 0.4739, 0.2441, 0.8761], ["O", "2i", 0.4908, 0.2651, 0.3709]], "relaxed_in": "r²SCAN+U (U = 2.5 eV on Fe)", "starting_structure": "a measured one from the Crystallography Open Database"}, "ground_state": {"method": "r²SCAN+U", "program": "dft", "energy_above_hull_meV_per_atom": 0, "magnetic_order": "ferrimagnetic", "kind_of_order_is_decided_in_this_method": false}, "notes_on_the_results": {"notes": ["Electrons, whose edge lies at the zone-boundary point k = (0.5, 0, −0.5): 31.4 mₑ at 3° from [110], 130 at 6° from [101] and 870 at 4° from [011], with a harmonic mean of 74. Their density-of-states mass, that of one band with both spins which would hold as many carriers as all their valleys do, is 10.1 mₑ. At the edge's own wavevector, the next band of its spin lies 0.15 eV higher. Among the states within 0.1 eV of the edge, that vertical distance falls to about 0.08 eV. The other spin's edge lies about 0.20 eV higher.", "Holes, whose edge lies at Γ: 110 mₑ at 21° from [1−10], 140 at 6° from c and 340 at 16° from the normal to the ac plane, with a harmonic mean of 160. Their density-of-states mass, that of one band with both spins which would hold as many carriers as all their valleys do, is 12.0 mₑ. At the edge's own wavevector, the next band of its spin lies 0.06 eV lower. Among the states within 0.1 eV of the edge, that vertical distance falls to about 0.02 eV. The other spin's edge lies about 0.58 eV lower.", "The remaining notes are on the crystal's structure and ground state.", "The magnetic order is undecided, since the lowest states are too close to rank with confidence."], "on_the_method": {"known_error": "We have no test on magnets or on bands as narrow as its electrons' and holes', whose masses depend strongly on the functional and the U, and whose real carriers often hop as small polarons."}}, "run_times": {"this_property": ["r²SCAN+U single point with band energies, 6 runs (44 atoms, 4×4×4 k-mesh, spin-polarised): from 2.0 min (bands at 51 k-points) to 4.6 min (bands at 160 k-points) on 16 vCPUs (AMD EPYC), summing to 20 min.", "BoltzTraP2, band interpolation and Boltzmann transport (44 atoms, 19 bands, 51 irreducible k-points): 5 s on 4 vCPUs (Intel Xeon).", "Together these used 5.4 vCPU-hours."]}}